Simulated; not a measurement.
{"series": "Capture at the levels of La_Hf–F_i in monoclinic HfO₂", "what_changes": "the charge", "about": "These values are gathered from the members' own records, and the series may have further members that aren't given here. A pair of members is compared in the methods that have both. The methods disagree on it if two put it in opposite orders, each by more than any stated margin, and it's otherwise too close to tell if one is within that margin. Signs are counted likewise. A percentage is null where the mean size is within the margin. Agreement between methods doesn't show that they're right.", "quantities": [{"quantity": "the level above the valence band, in eV", "methods_and_checks": ["DFT, in supercells of 120 to 224 sites, with the screened hybrid HSE06, r²SCAN with 1/ε∞ of exact exchange (DD-r²SCAN), the middle-range hybrid HISS and plain r²SCAN. Each has its own band edges and its own curves, along the line between the two charges' minima. A small v is a vacancy. HSE06's levels passed their lab check, missing 55 measured ones, mostly in Si, Ge and GaN, by 0.13 eV on average (10% of the gap), while HISS's and r²SCAN's failed it. HSE06's differences within a host missed by 0.14 eV, nearly their own mean size, its only three in oxides were about 0.4 eV too shallow, and no gate oxide or silicon nitride was checked."], "members": [{"member": "(+1/0)", "note": "Its own record has further notes. It's outside the gap in r²SCAN.", "HSE06": 0.46, "DD-r²SCAN": 0.93, "HISS": 0.94}, {"member": "(0/-1)", "note": "-1 is never the stable charge. Its own record has further notes.", "HSE06": 2.32, "DD-r²SCAN": 2.62, "HISS": 2.93, "r²SCAN": 1.32}, {"member": "(-1/-2)", "note": "-1 is never the stable charge. Its own record has further notes.", "HSE06": 1.55, "DD-r²SCAN": 1.99, "HISS": 2.01, "r²SCAN": 0.9}]}, {"quantity": "the mean of the two charges' relaxation energies, in eV", "methods_and_checks": ["DFT, in supercells of 120 to 224 sites, with the screened hybrid HSE06, r²SCAN with 1/ε∞ of exact exchange (DD-r²SCAN), the middle-range hybrid HISS and plain r²SCAN. Each has its own band edges and its own curves, along the line between the two charges' minima. A small v is a vacancy. These missed their lab check: 20 in HSE06, mostly in GaN, were too large by 0.17 eV on average (53% of their mean), as an offset and not a factor, though changes within a host were good to 28%."], "members": [{"member": "(+1/0)", "note": "Its own record has further notes. HSE06's, DD-r²SCAN's, HISS's and r²SCAN's rest on an extended curve.", "HSE06": 1.37, "DD-r²SCAN": 1.4, "HISS": 1.54}, {"member": "(0/-1)", "note": "-1 is never the stable charge. Its own record has further notes. HSE06's, DD-r²SCAN's, HISS's and r²SCAN's rest on an extended curve. In r²SCAN the relaxation energy of La_Hf–F_i(0) is from a calculated point that the curves leave out, where the carrier has partly spread.", "HSE06": 3.44, "DD-r²SCAN": 3.57, "HISS": 3.95}, {"member": "(-1/-2)", "note": "-1 is never the stable charge. Its own record has further notes. r²SCAN's rests on an extended curve.", "HSE06": 1.54, "DD-r²SCAN": 1.61, "HISS": 1.69, "r²SCAN": 1.29}]}, {"quantity": "the classical barrier to capturing an electron, in eV, where the level is in the gap and the curves give one under 2.5", "methods_and_checks": ["DFT, in supercells of 120 to 224 sites, with the screened hybrid HSE06, r²SCAN with 1/ε∞ of exact exchange (DD-r²SCAN), the middle-range hybrid HISS and plain r²SCAN. Each has its own band edges and its own curves, along the line between the two charges' minima. A small v is a vacancy. These missed their lab check: half of 16 in HSE06 were 0.12 to 2.3 eV where the measured activation energy is under 0.09, so a high one doesn't show that the real capture is slow."], "members": [{"member": "(+1/0)", "note": "Its own record has further notes."}, {"member": "(0/-1)", "note": "-1 is never the stable charge. Its own record has further notes. HSE06's, DD-r²SCAN's, HISS's and r²SCAN's rest on an extended curve.", "HSE06": 0.04, "DD-r²SCAN": 0.01, "HISS": 0.06, "r²SCAN": 0.02}, {"member": "(-1/-2)", "note": "-1 is never the stable charge. Its own record has further notes."}]}, {"quantity": "the classical barrier to capturing a hole, in eV, where the level is in the gap and the curves give one under 2.5", "methods_and_checks": ["DFT, in supercells of 120 to 224 sites, with the screened hybrid HSE06, r²SCAN with 1/ε∞ of exact exchange (DD-r²SCAN), the middle-range hybrid HISS and plain r²SCAN. Each has its own band edges and its own curves, along the line between the two charges' minima. A small v is a vacancy. These missed their lab check: half of 16 in HSE06 were 0.12 to 2.3 eV where the measured activation energy is under 0.09, so a high one doesn't show that the real capture is slow."], "members": [{"member": "(+1/0)", "note": "Its own record has further notes. HSE06's, DD-r²SCAN's and HISS's rest on an extended curve.", "DD-r²SCAN": 0.02, "HISS": 0.05}, {"member": "(0/-1)", "note": "-1 is never the stable charge. Its own record has further notes. r²SCAN's rests on an extended curve.", "HSE06": 0.04, "DD-r²SCAN": 0.01, "HISS": 0.02}, {"member": "(-1/-2)", "note": "-1 is never the stable charge. Its own record has further notes. HSE06's, DD-r²SCAN's, HISS's and r²SCAN's rest on an extended curve.", "HSE06": 0.01, "DD-r²SCAN": 0.08, "HISS": 0.05, "r²SCAN": 0.01}]}]}